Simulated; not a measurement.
{"formula": "MnIrCuGa", "space_group": "F-43m", "property": "relaxed structure and formation energy", "method": {"name": "r²SCAN", "program": "dft", "known_error": "On magnetic metals in our tests, it missed measured formation enthalpies by 0.08 eV per atom and volumes by 2% on average. Its competing phases and elements may have used any of our builds. Put on one zero, their energies agreed within 0.13 meV per atom in nine of ten, but about one magnetic run in fifty ended in another state."}, "notes": ["A learned potential took the relaxation's first steps, and DFT finished it. No distortion of lower symmetry was looked for, except any that an order of spins or orbitals brings, so the crystal may be unstable against one.", "The values with spin–orbit coupling rest on a further run, with no atom moved and the spins started along c. All the others leave it out.", "The hull is built from a list of measured and predicted phases of these elements, in the same method. Most of those were relaxed by a learned potential and then loosely by DFT, which in a few left the potential's cell as it was.", "In our tests the cohesive energies of 22 transition metals missed by 0.4 eV per atom on average, and a compound carries its elements' errors in proportion.", "The states at the Fermi level are averaged over about 0.1 eV.", "Our list of phases has no other structure of this formula, so none was compared.", "r²SCAN can give a metal moments that are too large, or that the real one lacks, and can choose the wrong order."], "caution": "Some of these results are doubtful; see the notes after them.", "values": {"formation_energy_eV_per_atom": -0.336, "energy_above_hull_meV_per_atom": 17, "cohesive_energy_eV_per_atom": 4.61, "band_gap_eV": 0.0, "states_at_fermi_level_per_eV_per_atom": 0.31, "unenhanced_sommerfeld_coefficient_mJ_per_K2_per_mol_of_atoms": 0.73, "density_g_per_cm3": 11.67, "volume_Å3_per_atom": 13.54, "magnetic_order": "antiferromagnetic", "kind_of_order_is_decided_in_this_method": true, "net_moment_μB_per_formula_unit": 0.0, "formation_energy_with_spin_orbit_eV_per_atom": -0.326, "band_gap_with_spin_orbit_eV": 0.0, "states_at_fermi_level_with_spin_orbit_per_eV_per_atom": 0.32, "dimensions_of_bonding": 3, "is_polar": false, "nearest_neighbours_Å": {"Ir–Ga": 2.6, "Mn–Cu": 2.6, "Mn–Ir": 2.6}, "neighbours": {"Mn": "4 Ir at 2.60 Å, 4 Cu at 2.60 Å and 6 Ga at 3.00 Å", "Ir": "4 Mn at 2.60 Å, 4 Ga at 2.60 Å and 6 Cu at 3.00 Å", "Cu": "4 Mn at 2.60 Å, 4 Ga at 2.60 Å and 6 Ir at 3.00 Å", "Ga": "4 Ir at 2.60 Å, 4 Cu at 2.60 Å and 6 Mn at 3.00 Å"}, "lowest_mixture_of_other_formulas": [{"formula": "MnIr2Ga4", "space_group": "R-3m", "share_of_atoms": 0.389, "formation_energy_eV_per_atom": -0.496, "structure_is_by_analogy": true}, {"formula": "MnIr", "space_group": "P4/mmm", "share_of_atoms": 0.278, "formation_energy_eV_per_atom": -0.471, "structure_is_by_analogy": true}, {"formula": "Mn2Cu3Ga", "space_group": "R-3m", "share_of_atoms": 0.167, "formation_energy_eV_per_atom": -0.174, "structure_is_from": "the Materials Project"}, {"formula": "Cu", "share_of_atoms": 0.167}], "energy_above_that_mixture_meV_per_atom": 17}, "structure": {"cell": {"a": 6.006}, "sites": [["Mn", "4a", 0, 0, 0], ["Ir", "4c", 0.25, 0.25, 0.25], ["Cu", "4d", 0.75, 0.75, 0.75], ["Ga", "4b", 0.5, 0.5, 0.5]], "relaxed_in": "r²SCAN", "before_relaxation": {"source": "a calculated one from the Open Quantum Materials Database", "space_group": "F-43m", "cell": {"a": 6.031}, "sites": [["Mn", "4a", 0, 0, 0], ["Ir", "4c", 0.25, 0.25, 0.25], ["Cu", "4d", 0.75, 0.75, 0.75], ["Ga", "4b", 0.5, 0.5, 0.5]]}}, "notes_on_the_results": {"notes": ["The formation energy is relative to antiferromagnetic δ-Mn (lower in r²SCAN than its usual form), fcc Ir, fcc Cu and α-Ga.", "In its magnetic order, a distortion strains the crystal by up to 0.3% and shifts atoms by up to 0.05 Å, which is averaged out in the structure that is given."]}, "run_times": {"relaxation_and_ground_state": ["The learned potential PET-OMat, first guess at the structure, which DFT may not use (4 atoms): 11 s on 4 vCPUs (AMD EPYC).", "r²SCAN single point, 7 runs (spin-polarised): from 5 s (4 atoms, 6×6×6 k-mesh) to 22 s (8 atoms, 512 k-points, light settings) on 4 vCPUs (AMD EPYC), summing to 97 s.", "r²SCAN single point, 4 runs (spin-polarised): from 17 s to 30 s (both of those: 16 atoms, 256 k-points, light settings) on 16 vCPUs (AMD EPYC), summing to 96 s.", "r²SCAN relaxation (4 atoms, 9×9×9 k-mesh, spin-polarised, 4 steps): 9 s on 4 vCPUs (AMD EPYC).", "r²SCAN relaxation, 3 runs (spin-polarised): from 11 s (4 atoms, 16×16×16 k-mesh, 4 steps) to 49 s (8 atoms, 2,048 k-points, 6 steps) on 16 vCPUs (AMD EPYC), summing to 76 s.", "r²SCAN single point with band energies (8 atoms, 2,048 k-points, bands at 213 k-points, spin-polarised): 43 s on 16 vCPUs (AMD EPYC).", "r²SCAN single point with density of states (8 atoms, 196 k-points, 1,568-point k-mesh for the density of states, spin-polarised): 16 s on 16 vCPUs (AMD EPYC).", "r²SCAN+SOC single point with density of states (8 atoms, 196 k-points, 1,568-point k-mesh for the density of states): 91 s on 16 vCPUs (AMD EPYC).", "Together these used 94 vCPU-minutes."]}}